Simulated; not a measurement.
{"formula": "AlSb", "space_group": "F-43m", "property": "the elastic constants, and the bulk, shear and Young's moduli", "method": {"name": "small strains, starting from the crystal as relaxed in optB88-vdW", "program": "VASP 6.6.1", "run_in": "optB88-vdW", "as_run": ["VASP strained the relaxed crystal, in optB88-vdW."], "in_general": "The cell is strained slightly along each independent direction, its atoms are relaxed, and the elastic constants are read from the stresses, in the ground state's own method and magnetic order. The moduli are Hill's means for a dense polycrystal at 0 K. They say how a perfect crystal gives at first, and nothing of when it yields or breaks. Our DFT code, VASP or ABINIT gives the forces and stresses, and our own scripts fit the constants to them. Outside our DFT code they also relax the atoms, and they correct VASP's stress for its cutoff."}, "notes": ["VASP strained the relaxed crystal, in optB88-vdW."], "values": {"bulk_modulus_in_GPa": 50, "shear_modulus_in_GPa": 29, "Young's_modulus_in_GPa": 74}, "structure": {"cell": {"a": 6.215}, "sites": [["Al", "4a", 0, 0, 0], ["Sb", "4c", 0.25, 0.25, 0.25]], "relaxed_in": "optB88-vdW", "starting_structure": "a measured one from the Crystallography Open Database"}, "notes_on_the_results": {"notes": ["Elastic constants in GPa (atoms relaxed under strains of about 1%): C₁₁ = 77.0, C₁₂ = 36.1, C₄₄ = 37.7.", "A polycrystal, by Hill's mean: bulk modulus 49.7 GPa, shear modulus 29.5 GPa, Young's modulus 73.9 GPa, Poisson's ratio 0.25."]}, "run_times": {"this_calculation": ["The learned potential PET-OMat, finite-difference Hessian to precondition DFT's relaxation, 2 runs (2 atoms): 9 s each on 4 vCPUs (AMD EPYC).", "VASP, optB88-vdW relaxation in a fixed cell for the elastic constants, 2 runs (2 atoms, 7×7×7 k-mesh, 2 steps): 26 to 37 s each on 16 vCPUs (AMD EPYC).", "Together these used 18 vCPU-minutes."]}}